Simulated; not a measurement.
{"formula": "Co2MoGa", "space_group": "P4/mmm", "property": "optical response and colour of a metal", "method": {"name": "r²SCAN", "program": "dft", "known_error": "In our tests on 21 metals, its reflectance near 633 nm missed the measured one by 4 percentage points in the median, but by 19 to 28 in copper, TiN and AuAl₂, and in an earlier test by 38 in VN."}, "notes": ["The spectrum is that of independent particles, without local fields or spin–orbit coupling. The free electrons' damping isn't calculated, but taken as 0.1 eV. The transitions between bands are smeared by 0.1 eV, and their lifetimes, which would smooth peaks and dips, are left out.", "A reflectance is a flat surface's at normal incidence, and the colour is that of its mirror reflection in daylight. They and ε are means over polarisations. The film is free-standing and has that mean ε, and the sunlight is AM1.5G. The sphere is far smaller than the wavelength, and a value for a range is a mean over photon energy. The dip is the lowest clear local minimum from 390 to 750 nm, and its place is only rough.", "These are the figures of the magnetic order that is given, and can change much with that order. The plasma energy and colour can be far off if the moments are false.", "The lowest plasmon is taken as the first energy at which ε₁ rises through zero with an ε₂ under 2, or under 5 if that zero is sharp. The strongest peak of energy loss can lie far higher. Over 8 eV ε₁ often grazes zero, so the plasmon can be many eV wide, and another zero could have counted. Its energy hasn't been tested against measurement.", "The remaining notes are on the crystal's structure and ground state.", "r²SCAN puts the magnetic metals Cr, Fe and Co too low in energy beside many of their compounds, so one that has been made can seem unstable, most of all where that element is among its competing phases.", "r²SCAN can give a metal moments that are too large, or that the real one lacks, and can choose the wrong order."], "structure": {"cell": {"a": 2.758, "c": 6.582}, "sites": [["Co", "2g", 0, 0, 0.2641], ["Mo", "1c", 0.5, 0.5, 0], ["Ga", "1d", 0.5, 0.5, 0.5]], "relaxed_in": "r²SCAN", "starting_structure": "a calculated one from the Alexandria database"}, "values": {"unscreened_plasma_energy_of_free_electrons_eV": 4.61, "least_unscreened_plasma_energy_over_polarisations_eV": 3.95, "polarisation_of_plasmon_and_onset": "across c", "lowest_plasmon_eV": 15.5, "interband_onset_eV": null, "reflectance_percent": {"450 nm": 57, "550 nm": 51, "633 nm": 51, "650 nm": 52}, "permittivity_at_633_nm": {"ε1": 4.9, "ε2": 21}, "dip_in_reflectance": {"wavelength_nm": 550, "reflectance_percent": 51}, "interband_ε2": {"0.5 eV": 37, "0.75 eV": 45, "1 eV": 42, "1.25 eV": 39, "1.5 eV": 28, "2 eV": 21, "3 eV": 25, "5 eV": 11}, "colour_CIELAB": {"L*": 77, "a*": 2, "b*": -4, "C*": 5}, "sunlight_absorbed_by_an_opaque_piece_percent": 41, "daylight_through_a_10_nm_film_percent": 20, "width_of_hyperbolic_range_eV": 0.0, "absorption_of_a_small_sphere_in_water_um2_per_um3": {"400 to 700 nm": 9.7, "700 to 1350 nm": 4.5}, "mean_interband_ε2_from_800_to_2500_nm": 39}, "ground_state": {"method": "r²SCAN", "program": "dft", "energy_above_hull_meV_per_atom": 65, "magnetic_order": "antiferromagnetic"}, "notes_on_the_results": {"notes": ["The free electrons' plasma energy is 4.61 eV (4.9 across c and 4.0 along c). The plasmon is given for light polarised across c, where the crystal conducts best. That polarisation's ε₁ first rises through zero at 1.02 eV, but with an ε₂ of 39 that is too damped to count as a plasmon. The lowest zero that is sharp, or has little loss, is the plasmon at 15.50 eV.", "Up to 8 eV, the mean ε₂ of the transitions between bands has local peaks of 47 at 0.8 eV and 27 at 2.8 eV. For light polarised across c, the ε₂ of the transitions between bands is already over 1 at 0.3 eV, the lowest energy that is looked at, so no onset is given. A clear window, in which it stays under 1 just above the plasmon, is looked for only where the plasmon lies under 5 eV.", "At 633 nm, depending on the polarisation, it reflects 54% across c and 47% along c, a contrast of 7 points.", "The absorption of a small sphere of it in water has no strong, clear peak between 0.5 and 5 eV, but rises to 50 μm² per μm³ by 5 eV. The sphere's plasmon needs ε₁ near −3.5 and a small ε₂.", "From 0.55 eV to 1.01 eV, ε₁ is negative for one polarisation and positive for another, and that is the widest of several such stretches. But to count as hyperbolic it has to be larger in size than ε₂ in both, and no such range is 0.05 eV wide. Within that stretch it comes nearest at 0.65 eV, where ε is −15 + 45i across c and 16 + 48i along c."]}, "run_times": {"this_property": ["r²SCAN single point with independent-particle optics (8 atoms, 2,352 k-points, 588-point k-mesh for the optics, 125 bands, k·p interpolation between the k-points, spin-polarised): 76 s on 16 vCPUs (AMD EPYC)."]}}